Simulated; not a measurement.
{"subject": "Diffusion of one Sn adatom on Zn(0001)", "series": ["Adatoms on Zn(0001), in which the adatom changes", "Sn adatoms on metals' close-packed faces, in which the substrate's metal changes"], "substrate": "The cell has Zn₆₄ and one adatom, in 10.38 × 10.38 Å at 60°, and is 22.8 Å high. It was cut from the hcp crystal (a = 2.594 Å in r²SCAN+rVV10, and r²SCAN+rVV10's c/a of 1.881), with close-packed rows along x, and its lowest 32 atoms are held. The clean slab was relaxed in each semilocal method, also from one random shake, which found nothing lower by over 0.02 eV. No other reconstruction was tried, whatever the real face does.", "method": {"r²SCAN+rVV10": "Plane-wave PAW in the DFT code, with a cutoff of 450 eV (the middle of a smooth one), 3 × 3 k-points centred on Γ, Gaussian smearing of 0.15 eV extrapolated to zero, and a dipole correction. Sites and saddles were run without spin, unless a test of each found a lower magnetic state. Each site and saddle is converged to 0.03 eV/Å on DFT's own forces, and each saddle's DFT curvature along its path is negative or nearly zero, unless a doubt says otherwise. Forces had an SCF tolerance of 1e-6 eV an atom, which is looser than the default. Each energy had the default, and the program's search for lower electronic states.", "PBEsol": "Converged in the same way at its own lattice constant (+0.1%), with a cutoff of 420 eV. Its points began at r²SCAN+rVV10's, and it had no search of its own for other sites or paths.", "RPBE": "Converged in the same way at its own lattice constant (+3.2%), with a cutoff of 420 eV. Its points began at r²SCAN+rVV10's, and it had no search of its own for other sites or paths.", "search": "The learned potential PET-MAD-S v1.6.0, corrected to this case's 15 r²SCAN+rVV10 points, proposed the structures. From 6 unlike places it found 1 site and traced 2 paths between sites, and 2 exchanges with one surface atom, of which DFT followed the lowest if it came within about 0.6 eV of the hops. Every energy here is DFT's, but which sites a saddle joins, and the stability of each point in other directions, rest on that corrected potential. An exchange that DFT didn't follow can still end far below the adatom's lowest site.", "left_out": "The energies have no zero-point or thermal part, and no spin–orbit coupling. The cell is neutral, and the surface has no defects but those named."}, "known_errors": ["Against 87 measured barriers on flat faces, mostly of metals, r²SCAN+rVV10's median error is 26% (0.08 eV), more often too high than too low, which misses our mark of 20%. Between cases that share an adatom or a substrate and differ by over 0.1 eV, it has the right order in 169 of 186 pairs, with a mean error of 47% of the mean difference. The measurements have errors too, and those of different laboratories sometimes differ severalfold. On the 67 that all three have, the median errors are 25% in r²SCAN+rVV10, 26% in PBEsol and 19% in RPBE.", "Against 26 measured adsorption energies of metal atoms, nearly all on metals, r²SCAN+rVV10's median error is 26% (0.53 eV; always guessing the measured median gives 15%), and it binds too strongly in 21. That misses our mark of 10%.", "A harder search from other starts, begun on another potential, was made for 24 random cases of this sort. It changed none of 31 barriers by over 0.03 eV, and 2 more had a value in only one of the searches. Rearranged structures are only met by chance, and it met one over 0.1 eV below the usual search's lowest in 1 of those cases. In one its lowest site was 1.6 eV (20%) higher.", "In 15 random cases on flat metals, two more layers with a finer k-mesh and more vacuum changed barriers by a mean of 0.01 eV (2% of their mean size) and at most 0.03 eV, and adsorption energies by a mean of 0.04 eV (1% or less of their mean size) and at most 0.14 eV. In 1 case the larger cell gave no barrier. In one more the two cells' lowest sites were unlike structures, 2.8 eV apart.", "In 11 random cases on flat metals, a wider cell changed barriers by a mean of 0.01 eV (3% of their mean size) and at most 0.07 eV, and adsorption energies by a mean of 0.04 eV (1% of their mean size) and at most 0.11 eV. In one more the two cells' lowest sites were unlike structures, 1.1 eV apart."], "meanings": "An adsorption energy is from the clean slab and the free atom, and is negative where the atom binds. A barrier for hopping is the highest saddle on the lowest route that was found from the adatom's lowest site to a copy of it, less that site's energy. A structure counts as rearranged, and not as a site, if an atom of the slab has left its place, or if the adatom lies over 2 Å below where it would touch the slab from above (by covalent radii).", "energies_eV": {"barrier for hopping, in the easiest direction": {"r²SCAN+rVV10": 0.071, "PBEsol": 0.066, "RPBE": 0.045}, "adsorption energy": {"r²SCAN+rVV10": -2.59, "PBEsol": -2.774, "RPBE": -2.005}}, "agreement_between_methods": ["The barrier for hopping spans 0.026 eV among these 3 methods, or 43% of their mean size.", "The adsorption energy spans 0.769 eV among these 3 methods, or 31% of their mean size.", "They agree on the sign of each energy that more than one of them gives."], "rates_per_second": {"about": "At 25, 100, 250 and 400 °C, for crossing one copy of that saddle from the site that its barrier counts from, by transition-state theory with no tunnelling or recrossing. Every method takes r²SCAN+rVV10's prefactors, which treat the adatom alone, on a held slab, as a quantum harmonic oscillator. The prefactors haven't been checked against measurements, and an error of 0.1 eV in a barrier changes a rate 49-fold at 25 °C and 5.6-fold at 400 °C.", "hopping, in the easiest direction": {"prefactor": "1.8e12, 1.8e12, 1.8e12, 1.8e12 (from vibrations of 1.8, 1.9 and 3.9 THz at the site, and 1.9 and 3.9 THz across the saddle)", "note": "The barrier is under 3 kT from 25 °C in r²SCAN+rVV10, PBEsol and RPBE. The motion is then no longer by separate hops, and the rate is only a scale.", "r²SCAN+rVV10": "1.1e11, 2.0e11, 3.8e11, 5.3e11", "PBEsol": "1.4e11, 2.3e11, 4.2e11, 5.8e11", "RPBE": "3.2e11, 4.5e11, 6.7e11, 8.3e11", "fastest_over_slowest": "2.8, 2.2, 1.8, 1.6"}}, "routes_in_r²SCAN+rVV10": {"barrier for hopping, in the easiest direction": "Routes of this height span the whole plane. On the corrected potential one of them has 2 moves, of 1.2 and 1.4 Å, and advances by (2.6, 0.0) Å."}, "sites_and_saddles_in_r²SCAN+rVV10": {"lowest site": {"place": "a bridge", "nearest_neighbours_A": "2 Zn at 2.71, 1 Zn at 2.78, 1 Zn at 2.86", "height_over_the_clean_slab's_outermost_atom_A": 2.15, "most_displaced_atom_of_the_slab": "Zn, by 0.44 Å", "adatom's_Bader_charge_e": 0.06, "adatom's_Hirshfeld_moment_muB": 0.0, "change_in_the_work_function_eV": 0.22, "atoms_around_the_adatom_A": "Sn 0.00 0.00 0.00; Zn 0.73 -1.18 -2.32; Zn -0.66 1.22 -2.32; Zn -1.90 -1.10 -1.71; Zn 1.95 1.12 -1.77; Zn -3.22 1.16 -2.13; Zn -0.61 -3.37 -2.13; Zn 0.70 3.42 -2.17; Zn 3.31 -1.11 -2.17"}, "saddle of the hop": {"energy_over_the_lowest_site_eV": 0.071, "place": "0.6 Å from an fcc hollow (above no atom of the second layer)", "nearest_neighbours_A": "1 Zn at 2.65, 2 Zn at 2.76", "height_over_the_clean_slab's_outermost_atom_A": 2.1, "most_displaced_atom_of_the_slab": "Zn, by 0.39 Å", "adatom's_Bader_charge_e": 0.08, "adatom's_Hirshfeld_moment_muB": 0.0, "change_in_the_work_function_eV": 0.19, "adatom's_rough_share_of_the_motion_along_the_path": 0.57, "atoms_around_the_adatom_A": "Sn 0.00 0.00 0.00; Zn -0.82 0.47 -2.47; Zn 0.60 -1.87 -1.93; Zn 1.92 0.41 -1.94; Zn 0.56 2.63 -1.89; Zn -2.00 -1.80 -1.89; Zn -2.05 2.69 -2.13; Zn -3.36 0.43 -2.13"}}, "clean_surface": {"work_function_eV": {"r²SCAN+rVV10": 3.97, "PBEsol": 3.94, "RPBE": 3.68}, "top_layer's_d_band_centre_from_the_Fermi_level_eV": {"r²SCAN+rVV10": {"Zn": -7.55}}}, "free_atom": {"moment_muB": {"r²SCAN+rVV10": 2.0, "PBEsol": 2.0, "RPBE": 2.0}, "has_fractional_occupations_in": ["PBEsol"]}, "run_times": ["r²SCAN+rVV10 relaxation of a bulk metal in the DFT code (2 atoms): 10 s on 8 vCPUs (AMD EPYC).", "r²SCAN+rVV10 relaxation of a clean slab (64 atoms): 138 s on 16 vCPUs (AMD EPYC).", "search for sites and paths on the learned potential PET-MAD-S v1.6.0 (65 atoms): 146 s on 8 vCPUs (Intel Xeon).", "r²SCAN+rVV10 single points that steer the search in the DFT code, 2 runs (65 atoms): 11 to 15 s each on one H100.", "search for sites and paths on the learned potential PET-MAD-S v1.6.0, corrected to the DFT points so far, 3 runs (65 atoms): 88 to 282 s each on 8 vCPUs (AMD EPYC, Intel Xeon).", "r²SCAN+rVV10 points that settle a minimum, and its search for lower states, in the DFT code, 2 runs (65 atoms): 27 to 29 s each on one H100.", "r²SCAN+rVV10 points that settle a saddle, and its search for lower states, in the DFT code, 2 runs (65 atoms): 35 to 100 s each on one H100.", "r²SCAN+rVV10 single point of a clean slab, with the search for lower states, in the DFT code (64 atoms): 156 s on 16 vCPUs (AMD EPYC).", "r²SCAN+rVV10 states of a free atom in the DFT code (1 atoms): 148 s on 8 vCPUs (AMD EPYC).", "r²SCAN+rVV10 single points for the adatom's vibrations in the DFT code, 2 runs (65 atoms): 17 to 20 s each on one H100.", "PBEsol relaxation of a bulk metal in the DFT code (2 atoms): 8 s on 8 vCPUs (AMD EPYC).", "PBEsol relaxation of a clean slab, 2 runs (64 atoms): 14 to 156 s each on 16 vCPUs (AMD EPYC).", "PBEsol single point of a clean slab, with the search for lower states, in the DFT code (64 atoms): 84 s on 16 vCPUs (AMD EPYC).", "PBEsol states of a free atom in the DFT code (1 atoms): 70 s on 8 vCPUs (AMD EPYC).", "PBEsol points that settle a minimum, and its search for lower states, in the DFT code (65 atoms): 24 s on one H100.", "PBEsol points that settle a saddle, and its search for lower states, in the DFT code, 2 runs (65 atoms): 27 to 31 s each on one H100.", "RPBE relaxation of a bulk metal in the DFT code (2 atoms): 8 s on 8 vCPUs (AMD EPYC).", "RPBE relaxation of a clean slab, 2 runs (64 atoms): 20 to 102 s each on 16 vCPUs (AMD EPYC, Intel Xeon).", "RPBE single point of a clean slab, with the search for lower states, in the DFT code (64 atoms): 134 s on 16 vCPUs (Intel Xeon).", "RPBE states of a free atom in the DFT code (1 atoms): 39 s on 8 vCPUs (AMD EPYC).", "RPBE points that settle a minimum, and its search for lower states, in the DFT code (65 atoms): 31 s on one H100.", "RPBE points that settle a saddle, and its search for lower states, in the DFT code, 2 runs (65 atoms): 31 to 38 s each on one H100."]}